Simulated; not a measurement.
{"material": "W(110) on Y₂SiO₅(−111) (X2 oxyorthosilicate structure)", "family": "metal films on oxides and halides", "design": {"metal": "W(110)", "substrate": "Y2SiO5(-111)"}, "interface": "W(110) on Y₂SiO₅(−111) (X2 oxyorthosilicate structure)", "metal_structure": "bcc", "model": "A clean film on a clean face, at 0 K. It is strained to a common cell with at least six of its atoms to a layer, and never to a smaller one or a multiple of that, even where the two lattices match, so it usually meets the face at many different sites. The work of adhesion is the work to part them, or twice the metal's surface energy if that is less. The contact angle follows from it by the Young–Dupré equation.", "method": "r²SCAN+rVV10 with PAW at 450 eV, in the DFT code. The learned potential PET-MAD searched for the face's reconstruction and the film's placing, and DFT relaxed the lowest that it found, with the ceramic's lower half held and the film's outer layers rigid. There is no dipole correction. Each material's crystal and surface energy, and an insulator's band edges, were calculated once beforehand, and aren't among this design's timed runs.", "check_against_measurements": {"summary": "The work of adhesion was compared with published wetting, mostly read at second hand (Harding 1970, Ogino 1973, Li 1992, Gladkikh 2015, and others). Nearly all is of liquid drops, whose works were divided by 0.78, the median ratio of the liquids' measured tensions to the calculated surface energies. On 46 pairs, changes were 0.73 J/m² off, against 0.84 for predicting none, but changes of substrate alone were no better than predicting none, and Fe, Co and Ni on silica came out about 1 J/m² too low. So the least change is supported only for a change of metal. A single contact angle, fitted to all pairs, does better, at 0.60. Pairs that reacted in the laboratory were left out, though some are allowed here, such as Ti on MgO. The angle was not scored, and the height and the barrier are unchecked. Three pairs that were found later, on Y₂O₃ and BaTiO₃, were missed by 0.4 to 0.6 J/m², and leave those figures nearly as they are. Only 16 of the listed crystals were compared, so the rest are unchecked, as are films of Sb, Bi and compounds.", "properties": {"work of adhesion": {"bar": "missed, with an error in a change of 0.73 J/m² where at most 0.45 was allowed, and 73% of signs right where 80% were needed", "least_change_taken_as_resolved": "0.8 J/m²"}}, "failed": {"a work of adhesion's change between two substrates": "an error in a change of 0.68 J/m², against a bar of 0.45 and 0.60 for predicting no change"}}, "work_of_adhesion_J_per_m2": 1.42, "work_to_part_J_per_m2": 1.42, "work_to_part_before_sides_relax_J_per_m2": 2.26, "work_to_part_by_PET_MAD_J_per_m2": 1.02, "contact_angle_degrees": 130, "metal_surface_energy_J_per_m2": 3.91, "ceramic_surface_energy_mean_of_both_faces_J_per_m2": 1.4, "first_layer_above_highest_ceramic_atom_angstrom": 1.78, "first_layer_to_nearest_ceramic_atom": {"W–O": {"least_angstrom": 2.07, "mean_angstrom": 2.82}, "W–Y": {"least_angstrom": 2.9, "mean_angstrom": 3.48}, "W–Si": {"least_angstrom": 3.14, "mean_angstrom": 4.27}}, "in_the_top_angstrom_of_a_cell_of_the_bare_face": "4 O and 2 Y", "area_angstrom2": 75.7, "film_principal_strains": [0.0204, -0.0452], "angle_as_laid_between_film_shortest_in_plane_bond_and_face_shortest_repeat_degrees": 38.9, "k_mesh": [3, 3, 1], "electron_barrier_with_HSE06_edges_eV": 2.22, "ceramic_HSE06_gap_on_its_mesh_eV": 6.59, "barrier_range_over_the_middle_atoms_eV": 0.64, "barrier_definition": "The bulk's HSE06 conduction edge, lined up on the electrostatic potential at the slab's middle atoms, less the slab's r²SCAN+rVV10 Fermi level. The range is the span of those atoms' line-ups. That span is between single sites of a thin, relaxed slab, and isn't the mean's error. In 173 test designs the innermost atoms alone moved the mean by at most about 0.25 eV.", "bulk_HSE06_and_r2SCAN_edges_seconds_on_16_CPUs": 223, "crystals": ["Y₂SiO₅ is indexed in C2/c, with a = 14.403 Å, b = 6.693 Å, c = 10.373 Å, β = 122.2°, as DFT relaxed it. It started from the Crystallography Open Database's entry 1542007, which PET-MAD relaxed first."], "structure_relaxed_by_PET_MAD": {"cell_angstrom": [[0.085, 7.94, 0.0], [-9.538, 0.0, 0.0], [0.0, 0.0, 30.432]], "elements": ["O", "O", "Y", "O", "O", "Y", "O", "Si", "O", "Y", "Y", "O", "O", "O", "Si", "O", "O", "Si", "O", "O", "O", "Y", "Y", "O", "Si", "O", "Y", "O", "O", "Y", "O", "O", "O", "O", "Y", "O", "O", "Y", "O", "Si", "O", "Y", "Y", "O", "O", "O", "Si", "O", "O", "Si", "O", "O", "O", "Y", "Y", "O", "Si", "O", "Y", "O", "O", "Y", "O", "O", "W", "W", "W", "W", "W", "W", "W", "W", "W", "W", "W", "W", "W", "W", "W", "W", "W", "W", "W", "W", "W", "W", "W", "W", "W", "W", "W", "W", "W", "W", "W", "W", "W", "W", "W", "W", "W", "W", "W", "W", "W", "W", "W", "W"], "positions_angstrom": [[-7.999, 5.93, 5.5], [-3.49, 0.671, 5.676], [-0.515, 5.414, 5.823], [-5.55, 6.91, 6.27], [-6.074, 1.439, 6.547], [-7.879, 0.114, 6.346], [-2.186, 4.026, 6.318], [-4.835, 0.364, 6.511], [-0.557, 7.296, 6.732], [-6.557, 5.156, 7.059], [-1.949, 1.122, 7.151], [-9.173, 1.95, 7.126], [-9.205, 4.611, 7.642], [-4.619, 4.204, 7.642], [-2.986, 4.218, 7.715], [-4.214, 0.438, 8.06], [-7.638, 6.921, 8.176], [-8.74, 3.122, 8.179], [-7.147, 3.366, 8.405], [-2.71, 2.829, 8.592], [-2.463, 5.534, 8.537], [-0.366, 6.321, 9.042], [-5.153, 2.339, 9.008], [-1.608, 0.215, 9.237], [-7.025, 7.272, 9.664], [-9.395, 2.911, 9.652], [-3.55, 7.168, 9.814], [-5.685, 6.387, 9.869], [-6.86, 0.904, 9.85], [-1.734, 2.018, 10.497], [-8.217, 6.623, 10.564], [-3.86, 1.212, 10.728], [-5.645, 3.314, 11.003], [-1.232, 5.742, 11.193], [-7.776, 2.458, 11.16], [-2.622, 3.564, 11.948], [-3.777, 6.002, 11.758], [-5.879, 5.289, 11.897], [-0.187, 1.43, 12.036], [-2.45, 5.163, 12.134], [-7.843, 4.234, 12.445], [-4.371, 2.186, 12.609], [-9.08, 6.055, 12.643], [-6.994, 6.925, 13.28], [-6.726, 1.687, 13.04], [-2.413, 1.3, 13.649], [-0.79, 1.273, 13.54], [-2.036, 5.532, 13.685], [-5.045, 4.214, 13.774], [-6.436, 0.326, 13.949], [-4.816, 0.332, 13.962], [-0.348, 7.715, 14.078], [-0.146, 2.415, 14.492], [-7.603, 3.218, 14.576], [-2.938, 7.388, 14.946], [-8.851, 5.087, 14.736], [-4.788, 4.546, 15.358], [-7.184, 0.693, 15.345], [-1.26, 4.127, 15.363], [-3.373, 4.002, 15.94], [-4.815, 6.128, 15.779], [-8.6, 7.003, 15.733], [-5.982, 3.654, 16.022], [-1.42, 6.22, 16.441], [-14.499, 6.422, 17.904], [-16.245, 8.63, 18.165], [-11.888, 7.166, 18.125], [-13.615, 9.24, 18.213], [-15.445, 11.488, 18.063], [-17.137, 5.741, 18.34], [-9.277, 7.984, 18.41], [-11.026, 10.022, 18.248], [-12.824, 4.151, 18.105], [-8.502, 10.834, 18.233], [-10.174, 5.073, 18.178], [-14.951, 5.004, 20.383], [-16.65, 7.175, 20.452], [-12.393, 5.729, 20.366], [-14.072, 7.886, 20.39], [-15.796, 10.052, 20.412], [-8.045, 4.279, 20.458], [-9.78, 6.438, 20.481], [-11.492, 8.618, 20.464], [-13.214, 10.791, 20.403], [-8.862, 9.353, 20.483], [-10.605, 11.515, 20.434], [-14.532, 6.451, 22.696], [-16.244, 8.616, 22.696], [-11.924, 7.173, 22.696], [-13.635, 9.338, 22.696], [-15.346, 11.504, 22.696], [-17.141, 5.729, 22.696], [-9.315, 7.894, 22.696], [-11.026, 10.06, 22.696], [-12.822, 4.285, 22.696], [-8.417, 10.782, 22.696], [-10.213, 5.007, 22.696], [-14.982, 5.007, 24.932], [-16.692, 7.173, 24.932], [-12.373, 5.729, 24.932], [-14.084, 7.894, 24.932], [-15.794, 10.06, 24.932], [-8.053, 4.285, 24.932], [-9.764, 6.451, 24.932], [-11.475, 8.616, 24.932], [-13.186, 10.782, 24.932], [-8.866, 9.338, 24.932], [-10.577, 11.504, 24.932]]}, "structure_relaxed_by_DFT": {"cell_angstrom": [[0.085, 7.94, 0.0], [-9.538, 0.0, 0.0], [0.0, 0.0, 30.432]], "elements": ["O", "O", "Y", "O", "O", "Y", "O", "Si", "O", "Y", "Y", "O", "O", "O", "Si", "O", "O", "Si", "O", "O", "O", "Y", "Y", "O", "Si", "O", "Y", "O", "O", "Y", "O", "O", "O", "O", "Y", "O", "O", "Y", "O", "Si", "O", "Y", "Y", "O", "O", "O", "Si", "O", "O", "Si", "O", "O", "O", "Y", "Y", "O", "Si", "O", "Y", "O", "O", "Y", "O", "O", "W", "W", "W", "W", "W", "W", "W", "W", "W", "W", "W", "W", "W", "W", "W", "W", "W", "W", "W", "W", "W", "W", "W", "W", "W", "W", "W", "W", "W", "W", "W", "W", "W", "W", "W", "W", "W", "W", "W", "W", "W", "W", "W", "W"], "positions_angstrom": [[-7.999, 5.93, 5.5], [-3.49, 0.671, 5.676], [-0.515, 5.414, 5.823], [-5.55, 6.91, 6.27], [-6.074, 1.439, 6.547], [-7.879, 0.114, 6.346], [-2.186, 4.026, 6.318], [-4.835, 0.364, 6.511], [-0.557, 7.296, 6.732], [-6.557, 5.156, 7.059], [-1.949, 1.122, 7.151], [-9.173, 1.95, 7.126], [-9.205, 4.611, 7.642], [-4.619, 4.204, 7.642], [-2.986, 4.218, 7.715], [-4.214, 0.438, 8.06], [-7.638, 6.921, 8.176], [-8.74, 3.122, 8.179], [-7.147, 3.366, 8.405], [-2.71, 2.829, 8.592], [-2.463, 5.534, 8.537], [-0.366, 6.321, 9.042], [-5.153, 2.339, 9.008], [-1.608, 0.215, 9.237], [-7.025, 7.272, 9.664], [-9.395, 2.911, 9.652], [-3.55, 7.168, 9.814], [-5.685, 6.387, 9.869], [-6.86, 0.904, 9.85], [-1.734, 2.018, 10.497], [-8.217, 6.623, 10.564], [-3.86, 1.212, 10.728], [-5.648, 3.314, 10.98], [-1.225, 5.743, 11.161], [-7.773, 2.459, 11.168], [-2.636, 3.569, 11.901], [-3.77, 6.01, 11.748], [-5.88, 5.289, 11.895], [-0.173, 1.399, 12.002], [-2.442, 5.16, 12.102], [-7.843, 4.247, 12.419], [-4.375, 2.19, 12.608], [-9.079, 6.074, 12.641], [-6.981, 6.928, 13.232], [-6.73, 1.692, 13.037], [-2.412, 1.306, 13.571], [-0.786, 1.277, 13.507], [-2.004, 5.514, 13.646], [-5.055, 4.207, 13.749], [-6.434, 0.319, 13.934], [-4.812, 0.329, 13.923], [-0.37, 7.725, 14.077], [-0.139, 2.447, 14.419], [-7.594, 3.248, 14.554], [-2.918, 7.357, 14.866], [-8.835, 5.113, 14.702], [-4.774, 4.546, 15.334], [-7.18, 0.653, 15.335], [-1.25, 4.141, 15.346], [-3.364, 3.973, 15.888], [-4.767, 6.132, 15.726], [-8.63, 7.012, 15.741], [-5.992, 3.69, 16.003], [-1.45, 6.197, 16.392], [-14.478, 6.424, 17.921], [-16.198, 8.61, 18.134], [-11.849, 7.194, 18.089], [-13.598, 9.278, 18.192], [-15.388, 11.481, 18.068], [-17.098, 5.713, 18.308], [-9.252, 7.993, 18.399], [-11.008, 10.035, 18.233], [-12.824, 4.184, 18.1], [-8.451, 10.811, 18.218], [-10.148, 5.078, 18.179], [-14.928, 5.005, 20.351], [-16.62, 7.18, 20.408], [-12.362, 5.744, 20.328], [-14.041, 7.889, 20.341], [-15.764, 10.054, 20.376], [-8.012, 4.284, 20.412], [-9.752, 6.448, 20.438], [-11.465, 8.633, 20.421], [-13.188, 10.794, 20.373], [-8.835, 9.362, 20.448], [-10.576, 11.524, 20.392], [-14.506, 6.458, 22.654], [-16.217, 8.624, 22.654], [-11.898, 7.18, 22.654], [-13.608, 9.346, 22.654], [-15.319, 11.511, 22.654], [-17.115, 5.736, 22.654], [-9.289, 7.902, 22.654], [-11.0, 10.067, 22.654], [-12.796, 4.293, 22.654], [-8.391, 10.789, 22.654], [-10.187, 5.014, 22.654], [-14.955, 5.014, 24.889], [-16.666, 7.18, 24.889], [-12.346, 5.736, 24.889], [-14.058, 7.902, 24.889], [-15.768, 10.067, 24.889], [-8.027, 4.292, 24.889], [-9.738, 6.458, 24.889], [-11.449, 8.624, 24.889], [-13.16, 10.789, 24.889], [-8.84, 9.346, 24.889], [-10.551, 11.511, 24.889]]}, "notes_on_the_results": {"warnings": ["The ceramic's highest atom, from which the height is taken, is one O that stands 0.22 Å higher than the top of the bare face. It needn't have risen alone."]}, "run_times": ["search of a film's placings with PET-MAD (108 atoms): 78 s on 16 vCPUs (AMD EPYC).", "r²SCAN+rVV10 relaxation of a slab, 5 runs (44 to 108 atoms): 31 to 559 s each on 16 vCPUs (AMD EPYC, Intel Xeon).", "r²SCAN+rVV10 levels of a slab (108 atoms): 64 s on 16 vCPUs (Intel Xeon)."]}